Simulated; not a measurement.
{"formula": "Sc4MnAg3", "space_group": "P4/mmm", "property": "magnetocrystalline anisotropy and orbital moments", "method": {"name": "r²SCAN with spin–orbit coupling, in the projected form, by second variation, summed by tetrahedra", "program": "dft", "known_error": "On 20 ferromagnetic metals in our tests, given their measured structures and orders, it had the measured easy direction for 16 and the anisotropy constant within a factor of two for 10, but another order can reverse its sign. r²SCAN has no unique form for spins that can tilt. On 60 random magnets with small cells, in the DFT code but with smearing, older PAW data and coarser k-meshes, the spin–orbit part in its multicollinear form, which we trust less, differed from the projected form's by a median of 21%, and had the other sign for 6. In the projected form, second variation came within 10% of self-consistent runs for 56 of the 58 of those that had both."}, "notes": ["The anisotropy is for 0 K, and includes the dipolar energy. We haven't tested the orbital moments against measurements.", "An element's sites are numbered as they come in the structure.", "The remaining notes are on the crystal's structure and ground state.", "r²SCAN can give a metal moments that are too large, or that the real one lacks, and can choose the wrong order."], "structure": {"cell": {"a": 3.415, "c": 13.585}, "sites": [["Sc", "2g", 0, 0, 0.1209], ["Sc", "2g", 0, 0, 0.3744], ["Mn", "1c", 0.5, 0.5, 0], ["Ag", "1d", 0.5, 0.5, 0.5], ["Ag", "2h", 0.5, 0.5, 0.2468]], "relaxed_in": "r²SCAN", "starting_structure": "a calculated one from the Alexandria database"}, "values": {"anisotropy_constant_MJ_per_m3": 0.015, "anisotropy_energy_meV_per_magnetic_atom": 0.015, "easy_axis": "c", "direction_is_clear_of_the_k_point_error": false, "orbital_moments_μB": {"spins along c": {"Sc1": 0.002, "Sc2": 0.0, "Mn": 0.014}, "spins along a": {"Sc1": 0.0, "Sc2": 0.002, "Mn": 0.012}}}, "ground_state": {"method": "r²SCAN", "program": "dft", "energy_above_hull_meV_per_atom": 21, "magnetic_order": "antiferromagnetic"}, "notes_on_the_results": {"notes": ["In the calculated order, spins are parallel out to 12.31 Å, and opposed in all of the Mn–Mn pairs at 13.59 Å and in none at 13.66 Å. The real crystal's pattern can be another.", "Spin–orbit coupling is added to the collinear state by second variation. In r²SCAN the spin moments within atomic spheres are Sc1 ±0.23, Mn ±3.94 μB.", "The easy axis comes out as c. Spins at right angles to it, along a, cost 0.015 meV per magnetic atom more, so K = 0.015 MJ/m³, to within about 0.043 from the k-points and how they are summed. K is too near its error, so which direction is easier isn't settled.", "In meV per magnetic atom, the energy along a less that along c is made of +0.037 from spin–orbit coupling in second variation with smearing, +0.086 from removing the smearing and −0.108 from the dipolar fields between the atoms (without a sample's shape). Half the change in each element's spin–orbit energy is Sc +0.005, Mn +0.048, Ag −0.016. That splits what two elements cause together equally between them, and would add up to the first part if second order were exact. The shares leave out what removing the smearing adds, so they are at best a rough guide to which element causes the anisotropy.", "Orbital moments are means over a site's atoms, projected on orthogonalised (Löwdin) atomic orbitals, in second variation, and positive where parallel to the atom's spin.", "The dipolar part is summed over the spin density of the run without spin–orbit coupling. It leaves out each atom's field on itself, taking an atom to be all the points that lie nearest to it. With touching spheres as the atoms, it would be −0.104 meV per magnetic atom, in place of −0.108.", "In its projected form, r²SCAN sees the spin density only along the direction that is being tested, so a tilt of the spins away from that direction has no exchange field.", "The finest k-mesh has 1,296 points. The directions' energies are summed on it by tetrahedra, which have no smearing but converge more slowly with the k-mesh. The density, the spin and orbital moments and the elements' shares have a Gaussian smearing of 0.1 eV. The PAW data and the cutoff, of 528 eV, are the defaults of the DFT code."]}, "run_times": {"this_property": ["r²SCAN single point (16 atoms, 162 k-points, spin-polarised): 55 s on 8 vCPUs (Intel Xeon).", "NumPy and SciPy, dipolar sum over the spin density: 9 s on 8 vCPUs (Intel Xeon).", "r²SCAN single point with force-theorem magnetic anisotropy, continued from the converged state, 2 runs (16 atoms, 162 k-points, spin-polarised): 3.4 min and 8.3 min (1,296-point k-mesh for the non-self-consistent bands) on 8 vCPUs (Intel Xeon).", "Together these used 1.7 vCPU-hours."]}}